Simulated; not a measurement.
{"formula": "Fr2NaMoBr6", "space_group": "Fm-3m", "property": "altermagnetism and spin splitting", "method": {"name": "r²SCAN+U+rVV10 (U = 2.7 eV on Mo)", "program": "dft", "known_error": "Its classing of a given order agreed with a second analysis for all 137 antiferromagnets in our tests, so it is as sure as the calculated order and structure."}, "notes": ["The values leave out spin–orbit coupling.", "The remaining notes are on the crystal's structure and ground state.", "Nearly all the compounds of Fr from which the hull is built are copies of like elements' compounds, so a missing competing phase is likelier than usual.", "r²SCAN+U+rVV10 can choose the wrong magnetic order, or give one to a crystal that really has none."], "caution": "The crystal's structure or ground state is in some doubt; see the notes after the results.", "structure": {"cell": {"a": 10.996}, "sites": [["Fr", "8c", 0.25, 0.25, 0.25], ["Na", "4a", 0, 0, 0], ["Mo", "4b", 0.5, 0.5, 0.5], ["Br", "24e", 0.2615, 0, 0]], "relaxed_in": "r²SCAN+U+rVV10 (U = 2.7 eV on Mo)", "starting_structure": "a guess, made by putting other elements into another crystal's structure, with its cell estimated from like compounds, by learned potentials and a fit to DFT's volumes"}, "values": {"is_altermagnet": false, "largest_spin_moment_within_a_sphere_μB": 2.31}, "ground_state": {"method": "r²SCAN+U+rVV10", "program": "dft", "energy_above_hull_meV_per_atom": 0, "magnetic_order": "antiferromagnetic"}, "notes_on_the_results": {"notes": ["In the calculated order, spins are opposed in 2/3 of the Mo–Mo pairs at 7.78 Å and in none at 11.00 Å. The real crystal's pattern can be another.", "It isn't an altermagnet, since a translation takes one spin's atoms to the other's, which makes the two spins' bands the same at every k-point. None of the orders that were searched is one.", "The remaining notes are on the crystal's structure and ground state.", "The gap in r²SCAN+U+rVV10 may be too narrow, but a U on Mo or W can also open a gap in a crystal that is really a metal."]}}